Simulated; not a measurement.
{"formula": "Cs2WBr4F2", "space_group": "I4/mmm", "property": "band gap", "method": {"name": "HSE06, without phonons or spin–orbit coupling, but for the values that name the coupling", "program": "dft", "known_error": "We have no test on such crystals, and in our tests on other compounds of early transition metals HSE06 was usually wider than the measured gap, mostly an edge of absorption, by 0.4 to 1.0 eV."}, "notes": ["Coordinates of k are in the reciprocal axes of the conventional cell."], "structure": {"cell": {"a": 7.732, "c": 9.679}, "sites": [["Cs", "4d", 0, 0.5, 0.25], ["W", "2a", 0, 0, 0], ["Br", "8h", 0.2377, 0.2377, 0], ["F", "4e", 0, 0, 0.192]], "relaxed_in": "r²SCAN+U+rVV10 (U = 3 eV on W)", "starting_structure": "a calculated one, made by putting other elements into a structure from the Materials Project or the Crystallography Open Database and relaxing it with the learned potential PET-OMat"}, "values": {"band_gap_eV": 1.79, "gap_type": "direct", "valence_top_at": "zone-boundary point k = (0.5, 0.5, 0)", "conduction_bottom_at": "zone-boundary point k = (0.5, 0.5, 0)", "least_direct_gap_eV": 1.79, "band_gap_with_spin_orbit_eV": 1.76}, "ground_state": {"method": "r²SCAN+U+rVV10", "program": "dft", "energy_above_hull_meV_per_atom": 67, "band_gap_eV": 2.2, "band_gap_with_spin_orbit_eV": 2.12, "magnetic_order": "none"}, "notes_on_the_results": {"notes": ["The gap with spin–orbit coupling is HSE06's, less the 0.03 eV that the coupling takes from the gap in r²SCAN on this structure."]}, "run_times": {"this_property": ["HSE06 single point with band energies (9 atoms, 45 k-points, bands at 4 k-points): 21 s on 16 vCPUs (Intel Xeon).", "r²SCAN single point, 2 runs (9 atoms): 6 s (45 k-points) and 8 s (5×5×5 k-mesh) on 4 vCPUs (Intel Xeon).", "r²SCAN single point with band energies, 2 runs (9 atoms, 72 k-points): 10 s (bands at 14 k-points) and 21 s (bands at 57 k-points) on 4 vCPUs (Intel Xeon).", "r²SCAN+SOC single point with band energies (9 atoms, 75 k-points, with a search for the band edges over many further k-points): 17 s on 16 vCPUs (Intel Xeon).", "Together these used 13 vCPU-minutes.", "Of these, the runs added for a hybrid functional (methods run: HSE06) used 5.6 vCPU-minutes.", "Of these, the runs added for a study of the band edges with spin–orbit coupling (methods run: r²SCAN, r²SCAN+SOC) used 7.5 vCPU-minutes.", "A calculation may also rest on runs that weren't added for it."]}}